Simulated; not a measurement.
{"formula": "Ti5O2", "space_group": "C2/c", "property": "surface energy and work function", "of": {"face": "(3 0 1)", "termination": "Ti5O2, with Ti5O2 at 1.47 Å beneath it as cut"}, "method": {"name": "r²SCAN on a slab", "program": "dft", "known_error": "In our r²SCAN tests, work functions were 0.2 eV too low on average and up to 0.7 (37 faces of 16 crystals), and five elements' mean surface energies within 21% of measurement; compounds' are untested."}, "notes": ["The surface stress is rough: in our test on one face of a metal, it went from 0.8 to 1.9 N/m with the mesh and the thickness.", "The cut breaks 48.8 Ti–Ti (2.91 to 3.06 Å) and 13.0 Ti–O (2.06 to 2.09 Å) bonds per nm², for the two new faces together.", "The slab is bare and stoichiometric. A learned potential (PET-OMat) chose its cut and starting positions, from which r²SCAN relaxed it. A reconstruction may have been missed, and no other thickness was tried."], "structure": {"cell": {"a": 12.993, "b": 5.17, "c": 5.594, "beta": 105.4}, "sites": [["Ti", "4e", 0, 0.0964, 0.25], ["Ti", "8f", 0.1028, 0.4192, 0.9524], ["Ti", "8f", 0.1991, 0.0828, 0.6528], ["O", "8f", 0.151, 0.2477, 0.3003]], "relaxed_in": "r²SCAN", "starting_structure": "a calculated one from the Open Quantum Materials Database", "slab": {"atoms": 98, "thickness_A": 10.3, "surface_cell": {"a": 5.17, "b": 23.8, "gamma": 90.0}}}, "values": {"surface_energy_J_per_m2": 2.24, "work_function_eV": 3.27, "tensile_surface_stress_averaged_over_directions_N_per_m": 1.4, "outer_atoms_move_out_from_slab_middle_A": {"O": -0.01, "Ti": {"least": -0.23, "greatest": -0.1}}}, "ground_state": {"method": "r²SCAN", "program": "dft", "energy_above_hull_meV_per_atom": 15, "magnetic_order": "none"}, "run_times": {"this_property": ["The learned potential PET-OMat, first guess at the structure, which DFT may not use (14 atoms): 11 s on 4 vCPUs (AMD EPYC).", "The learned potential PET-OMat, screening and relaxations of candidate slabs, 3 runs (at most 112 atoms): from 42 s (1 face) to 4.0 min (20 faces) on 16 vCPUs, summing to 5.8 min.", "r²SCAN relaxation in a fixed cell (28 atoms, 49 k-points, cell with vacuum, 5 steps): 33 s on 16 vCPUs (AMD EPYC).", "r²SCAN single point, 2 runs: 77 s (28 atoms, 110 k-points, cell with vacuum) and 89 s (14 atoms, 1,210 k-points) on 4 vCPUs.", "r²SCAN relaxation in a fixed cell, 2 runs (98 atoms, cell with vacuum): 2.8 min (14 k-points, 6 steps) and 4.4 min (18 k-points, 7 steps) on 16 vCPUs (AMD EPYC).", "r²SCAN single point, 4 runs: from 62 s (14 atoms, 1,485 k-points) to 3.5 min (98 atoms, 32 k-points, cell with vacuum) on 16 vCPUs (AMD EPYC), summing to 8.1 min.", "Together these used 6.0 vCPU-hours.", "These runs were for 3 cuts of its faces together."]}}